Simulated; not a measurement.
{"formula": "Zn3Se2S", "space_group": "Cc", "property": "core-level binding energy in X-ray photoemission", "of": {"line": "Se 3d5/2"}, "method": {"name": "HSE06 without the valence electrons' spin–orbit coupling, with a core electron taken out of one atom in a supercell of 36 atoms, and the valence electrons relaxed (ΔSCF)", "program": "dft", "known_error": "In our tests without moments, this calculation in HSE06 put 15 measured lines of elements past Ti too low by 0.4 to 2.8 eV, so only differences between one element's crystals should be set against measurements."}, "notes": ["The hole leaves the supercell charged. The DFT code adds 0.36 eV for its periodic images, with the electrons' permittivity of 6.1 that it gives in r²SCAN.", "Counted from the valence band's top, an energy tells as much of that top as of the atom's charge, and a spectrum that is counted from the Fermi level would lie higher.", "The sites of Se are numbered as the structure lists them, and a value without a site is the mean over its atoms.", "The energies are the calculation's own, with no measured line to set their scale. In the supercell, the DFT code's search for a lower state of the electrons was off. Satellites, vibrations and surfaces are left out.", "The remaining notes are on the crystal's structure and ground state.", "The gap in r²SCAN is typically 20 to 30% too narrow, by our tests."], "values": {"binding_energy_from_the_valence_band_top_eV": 52.47, "binding_energy_from_the_valence_band_top_by_site_eV": {"Se1": 52.47, "Se2": 52.47}, "counted_from": "the valence band's top"}, "structure": {"cell": {"a": 6.825, "b": 11.823, "c": 6.822, "beta": 109.44}, "sites": [["Zn", "4a", 0, 0.0775, 0], ["Zn", "4a", 0.0034, 0.2432, 0.513], ["Zn", "4a", 0.0186, 0.4165, 0.0135], ["Se", "4a", 0.3817, 0.084, 0.1335], ["Se", "4a", 0.3826, 0.2521, 0.6334], ["S", "4a", 0.3823, 0.4187, 0.1342]], "relaxed_in": "r²SCAN", "starting_structure": "a calculated one from the Alexandria database"}, "ground_state": {"method": "r²SCAN", "program": "dft", "energy_above_hull_meV_per_atom": 5, "magnetic_order": "none"}, "notes_on_the_results": {"notes": ["The same calculation in plain r²SCAN gives a mean of 53.85 eV. Part of that difference is the core's own, and alike in all of the element's crystals."]}, "run_times": {"this_property": ["HSE06 single point (12 atoms, 3×3×3 k-mesh): 18 s on 16 vCPUs (AMD EPYC).", "r²SCAN DFPT permittivity and Born charges with their ground state (12 atoms, 80 k-points, 7×7×7 k-mesh for the density and further k-points of its own for the field's response): 1.8 min on 16 vCPUs (AMD EPYC).", "pydefect, image-charge correction: 2 s on 4 vCPUs (Intel Xeon).", "HSE06 ΔSCF core-level binding energy from a ground state and a spin-polarised core-hole run, 2 runs (36 atoms, 9 k-points): 39 min each on 16 vCPUs (AMD EPYC).", "r²SCAN single point (12 atoms, 3×3×3 k-mesh): 13 s on 4 vCPUs (AMD EPYC).", "r²SCAN ΔSCF core-level binding energy from a ground state and a spin-polarised core-hole run, 2 runs (36 atoms, 9 k-points): 64 to 84 s each on 16 vCPUs (AMD EPYC).", "Together these used 22 vCPU-hours."]}}